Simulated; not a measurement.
{"material": "amorphous Hf₇₆Al₁₆Ti₈ oxide", "nominal_atomic_percent": {"Al": 5.48, "Hf": 26.03, "O": 65.75, "Ti": 2.74}, "how_its_cells_were_made": "The learned potential PET-MAD-S 1.6 cooled 6 melts of about 101 atoms (starting temperature 3900 to 4500 K) at 87 to 99 K/ps, with its pressure corrected to DFT's, to 45% of their starting temperature, and then to 300 K in a few ps. VASP, in r²SCAN+rVV10 without spin, then relaxed each glass's atoms and volume at 0 K. Springs kept the hot anions from pairing. So fast a quench leaves more disorder than a real glass has, and the composition may really crystallise or unmix.", "cell": "Number 4 of 6. One cell's values scatter about the glass's.", "atoms_in_the_cell": {"Al": 6, "Hf": 26, "O": 67, "Ti": 3}, "structure": {"method": "A learned potential's quench, last relaxed in r²SCAN+rVV10 by our DFT code.", "cubic_cell_side_angstrom": 10.776, "positions_angstrom": {"Al": [[4.23, 10.32, 10.29], [8.27, 6.13, 4.38], [0.57, 10.3, 6.07], [7.0, 6.62, 1.48], [6.15, 1.9, 5.74], [9.06, 1.56, 6.76]], "Hf": [[9.17, 2.15, 10.51], [8.5, 0.97, 3.08], [3.95, 10.04, 6.26], [2.57, 9.01, 3.23], [9.35, 4.7, 1.84], [1.84, 5.75, 3.02], [5.9, 4.81, 6.64], [6.51, 1.43, 8.62], [10.24, 3.25, 4.43], [10.11, 8.51, 3.98], [5.49, 7.69, 4.25], [5.16, 4.06, 3.15], [1.81, 3.95, 6.34], [9.77, 7.63, 0.55], [7.68, 10.02, 0.13], [1.78, 1.3, 3.29], [0.32, 10.28, 0.42], [3.66, 2.28, 0.66], [1.48, 1.02, 8.51], [9.86, 7.25, 7.25], [7.77, 9.4, 5.98], [3.04, 6.89, 6.48], [5.2, 0.33, 2.89], [1.14, 5.21, 10.23], [1.79, 8.18, 9.1], [3.7, 6.92, 0.5]], "O": [[8.69, 4.45, 3.77], [1.01, 4.62, 8.2], [2.64, 3.62, 10.07], [8.7, 6.62, 2.48], [10.74, 5.92, 1.0], [2.98, 0.72, 9.83], [2.12, 10.63, 6.84], [3.33, 7.27, 2.45], [10.69, 0.93, 6.89], [1.07, 7.59, 3.44], [1.58, 2.7, 4.79], [3.55, 8.73, 10.42], [5.07, 0.86, 6.78], [9.76, 6.78, 5.18], [6.14, 6.04, 3.01], [4.86, 9.11, 2.93], [10.03, 9.13, 6.13], [8.69, 2.79, 1.68], [8.76, 10.14, 4.2], [10.06, 8.98, 2.01], [9.31, 0.47, 1.08], [1.2, 7.58, 7.19], [8.93, 5.55, 7.89], [3.58, 8.53, 7.65], [2.42, 5.4, 1.06], [7.6, 8.07, 0.66], [4.92, 6.43, 5.71], [1.78, 10.42, 1.95], [7.38, 5.49, 5.76], [7.25, 2.98, 9.98], [9.11, 2.55, 8.21], [3.57, 4.86, 7.13], [9.47, 9.3, 10.23], [8.73, 2.06, 5.09], [5.17, 3.76, 1.0], [3.42, 0.08, 4.19], [5.77, 9.26, 5.62], [2.72, 6.37, 9.51], [2.65, 2.52, 7.6], [1.89, 5.67, 5.25], [6.56, 1.17, 4.15], [10.74, 6.94, 9.32], [7.76, 5.25, 0.56], [5.88, 10.43, 9.67], [4.32, 2.21, 2.76], [10.14, 3.99, 10.18], [0.95, 9.96, 9.12], [5.53, 6.34, 0.41], [5.46, 3.47, 5.07], [10.51, 3.83, 6.3], [7.65, 0.48, 6.89], [7.0, 0.07, 1.89], [3.36, 8.32, 5.03], [1.96, 2.3, 1.63], [10.54, 1.52, 3.33], [8.13, 0.69, 9.56], [3.51, 4.77, 3.47], [0.25, 1.38, 10.09], [1.05, 8.32, 0.31], [8.13, 8.2, 7.46], [5.49, 4.84, 8.78], [4.83, 2.39, 9.44], [0.92, 9.98, 4.37], [6.61, 2.9, 7.17], [4.47, 0.43, 1.02], [0.34, 4.38, 2.96], [7.51, 7.85, 4.46]], "Ti": [[6.27, 4.45, 10.43], [3.75, 3.65, 8.67], [9.94, 4.18, 8.18]]}}, "density": {"method": "The volume that VASP's r²SCAN+rVV10 gave after the learned potential's quench.", "known_error": "It was 4% from the measured density (root mean square) in 45 oxide glasses and dense films.", "g_per_cm3": 7.99}, "thermal_conductivity": {"method": "Calculated by the harmonic theory of Allen and Feldman, in r²SCAN+rVV10 without spin, by our plane-wave PAW DFT code. That relaxed the cell's atoms again at its volume, to 0.003 eV/Å, and found its force constants by perturbation theory, at 500 eV and Γ. They were interpolated to 4×4×4 wavevectors, with the long-ranged forces of the Born charges. A mode's diffusivity sums its couplings to the others by the heat flux, and we gave that sum's delta function a Gaussian's standard deviation of 1.2 meV, which is four spacings of the lower half of the modes. The modes have Bose–Einstein statistics, and the structure is frozen at every temperature. Anharmonicity, the long free paths of sound waves, any electrons' heat and a film's interfaces are left out.", "known_error": "It usually reads low, and it failed its check on films. For about 55 bulk oxide glasses at room temperature, it gave a median 0.8 of the measured value, and 0.65 to 1.1 for eight in ten. About a quarter of those were measured as diffusivities, which we multiplied by our own heat capacities. For 19 oxide and nitride films the median was 0.8 too, but that range was 0.5 to 1.6, and it predicted the changes between one laboratory's films no better than assuming none. In–Zn and In–Ga–Zn oxides read 0.45 to 0.75, and no oxide of Hf or Zr could be checked. Other temperatures are nearly unchecked, and the cold values can be much lower still, as Si₃N₄'s was at 100 K.", "cautions": ["Some of these results are doubtful; see the notes after them."], "at_300_k_w_per_m_k": 0.825, "along_x_y_and_z_at_300_k_w_per_m_k": [0.818, 0.849, 0.806], "by_temperature_w_per_m_k": {"100 K": 0.377, "150 K": 0.536, "200 K": 0.661, "250 K": 0.755, "300 K": 0.825, "400 K": 0.913, "500 K": 0.964, "600 K": 0.995}, "notes_on_the_results": {"cautions": ["In this cell, some interpolated modes away from Γ are imaginary, and are left out."]}}, "dielectric_response": {"method": "Perturbation theory in r²SCAN+rVV10 by our DFT code, on a shifted 2×2×2 mesh, with the ions' part from the harmonic modes at Γ. One soft mode can dominate that part in a cell.", "known_error": "These weren't themselves checked against measurements. In 356 oxide cells both constants were a median 2% above those of a method in VASP, whose static constant erred by about 25% against measured oxides. That one was 1.6 to 1.8 times too high for five of nine films with much La or Zr, and only 0.4 to 0.6 of the four highest measured constants, those of Nb₂O₅, SrTa₂O₆, LaLuO₃ and a bismuth borate.", "electronic_dielectric_constant": 4.13, "static_dielectric_constant": 20.0, "mean_born_charges_e": {"Al": 3.05, "Hf": 4.91, "O": -2.38, "Ti": 4.46}}, "run_times": ["r²SCAN+rVV10 relaxation, perturbation theory with a field and Allen–Feldman sums in our DFT code (102 atoms): 832 s on 16 vCPUs (AMD EPYC)."]}